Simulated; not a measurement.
{"series": "on several surfaces: first SiMe₃(NMe₂) binds at X–H and loses NMe₂ as HNMe₂; and in this step H₂O displaces the grafted silyl group, which leaves with OH", "what_changes": "the surface", "about": "These values are gathered from the members' own records, and the series may have further members that aren't given here. A pair of members is compared in the methods that have both. The methods disagree on it if two put it in opposite orders, each by more than any stated margin, and it's otherwise too close to tell if one is within that margin. Signs are counted likewise. A percentage is null where the mean size is within the margin. Agreement between methods doesn't show that they're right.", "quantities": [{"quantity": "the adsorption energy, in eV", "methods_and_checks": [{"for": ["hydroxylated α-Al₂O₃(0001), with 15.3 bridging OH per nm²"], "about": "Plane-wave PAW DFT on slabs in the DFT code, with no zero-point terms. A learned potential proposed the structures, r²SCAN+rVV10 converged them, and any other method is a single point on those. This sort of step hasn't been checked against measurements. Where 17 of our saddles' energies from the gas were set against experiments, mostly for small molecules on silicon and metals, r²SCAN+rVV10 was off by 0.38 eV on average (70% of their mean size), and too low in 16. On the same structures the error was 0.30 eV (55%) in rev-vdW-DF2, 0.28 eV (51%) in RPBE. RPBE has no dispersion term, so can put a state that dispersion binds, as it does a large adsorbed molecule, far too high. The methods' agreement is therefore also counted without it."}, {"for": ["α-cristobalite SiO₂(101) with 4.9 single silanols per nm²"], "about": "Plane-wave PAW DFT on slabs in the DFT code, with no zero-point terms. A learned potential proposed the structures, r²SCAN+rVV10 converged them, and any other method is a single point on those. This sort of step hasn't been checked against measurements. Where 17 of our saddles' energies from the gas were set against experiments, mostly for small molecules on silicon and metals, r²SCAN+rVV10 was off by 0.38 eV on average (70% of their mean size), and too low in 16. On the same structures the error was 0.30 eV (55%) in rev-vdW-DF2, 0.28 eV (51%) in RPBE. RPBE has no dispersion term, so can put a state that dispersion binds, as it does a large adsorbed molecule, far too high. The methods' agreement is therefore also counted without it. A value “on a cluster” is a hybrid's on the slab, corrected to the named method on a cluster that is cut from it, and so isn't independent of that hybrid's."}], "members": [{"member": "hydroxylated α-Al₂O₃(0001), with 15.3 bridging OH per nm²", "note": "Its own record lists a doubt.", "r²SCAN+rVV10": -0.67, "HSE06-D3(BJ)": -0.63, "rev-vdW-DF2": -0.61, "RPBE": -0.18, "ωB97M-V": -0.62}, {"member": "α-cristobalite SiO₂(101) with 4.9 single silanols per nm²", "r²SCAN+rVV10": -0.69, "CCSD(T) on a cluster": -0.62, "HSE06-D3(BJ)": -0.68, "rev-vdW-DF2": -0.63, "RPBE": -0.34, "ωB97M-V": -0.62}], "agreement": {"margin": 0.03, "all methods but RPBE and CCSD(T) on a cluster": {"on_each_member's_sign": {"agree": 2, "disagree": 0}, "on_each_pair's_order": {"agree": 0, "disagree": 0, "too_close_to_tell": 1}}, "all methods": {"on_each_member's_sign": {"agree": 2, "disagree": 0}, "on_each_pair's_order": {"agree": 0, "disagree": 0, "too_close_to_tell": 1}}, "HSE06-D3(BJ) against r²SCAN+rVV10": {"on_each_member's_sign": {"agree": 2, "disagree": 0}, "on_each_pair's_order": {"agree": 0, "disagree": 0, "too_close_to_tell": 1}, "mean_difference": 0.025, "mean_absolute_difference_as_percent_of_the_mean_size": 3.7, "mean_absolute_difference_in_changes_between_members_as_percent_of_their_mean_size": null}, "rev-vdW-DF2 against r²SCAN+rVV10": {"on_each_member's_sign": {"agree": 2, "disagree": 0}, "on_each_pair's_order": {"agree": 0, "disagree": 0, "too_close_to_tell": 1}, "mean_difference": 0.06, "mean_absolute_difference_as_percent_of_the_mean_size": 8.8, "mean_absolute_difference_in_changes_between_members_as_percent_of_their_mean_size": null}, "ωB97M-V against r²SCAN+rVV10": {"on_each_member's_sign": {"agree": 2, "disagree": 0}, "on_each_pair's_order": {"agree": 0, "disagree": 0, "too_close_to_tell": 1}, "mean_difference": 0.06, "mean_absolute_difference_as_percent_of_the_mean_size": 8.8, "mean_absolute_difference_in_changes_between_members_as_percent_of_their_mean_size": null}, "RPBE against r²SCAN+rVV10": {"on_each_member's_sign": {"agree": 2, "disagree": 0}, "on_each_pair's_order": {"agree": 0, "disagree": 0, "too_close_to_tell": 1}, "mean_difference": 0.42, "mean_absolute_difference_as_percent_of_the_mean_size": 61.8, "mean_absolute_difference_in_changes_between_members_as_percent_of_their_mean_size": null}}}, {"quantity": "the reaction energy, in eV", "methods_and_checks": [{"for": ["hydroxylated α-Al₂O₃(0001), with 15.3 bridging OH per nm²"], "about": "Plane-wave PAW DFT on slabs in the DFT code, with no zero-point terms. A learned potential proposed the structures, r²SCAN+rVV10 converged them, and any other method is a single point on those. This sort of step hasn't been checked against measurements. Where 17 of our saddles' energies from the gas were set against experiments, mostly for small molecules on silicon and metals, r²SCAN+rVV10 was off by 0.38 eV on average (70% of their mean size), and too low in 16. On the same structures the error was 0.30 eV (55%) in rev-vdW-DF2, 0.28 eV (51%) in RPBE. RPBE has no dispersion term, so can put a state that dispersion binds, as it does a large adsorbed molecule, far too high. The methods' agreement is therefore also counted without it."}, {"for": ["α-cristobalite SiO₂(101) with 4.9 single silanols per nm²"], "about": "Plane-wave PAW DFT on slabs in the DFT code, with no zero-point terms. A learned potential proposed the structures, r²SCAN+rVV10 converged them, and any other method is a single point on those. This sort of step hasn't been checked against measurements. Where 17 of our saddles' energies from the gas were set against experiments, mostly for small molecules on silicon and metals, r²SCAN+rVV10 was off by 0.38 eV on average (70% of their mean size), and too low in 16. On the same structures the error was 0.30 eV (55%) in rev-vdW-DF2, 0.28 eV (51%) in RPBE. RPBE has no dispersion term, so can put a state that dispersion binds, as it does a large adsorbed molecule, far too high. The methods' agreement is therefore also counted without it. A value “on a cluster” is a hybrid's on the slab, corrected to the named method on a cluster that is cut from it, and so isn't independent of that hybrid's."}], "members": [{"member": "hydroxylated α-Al₂O₃(0001), with 15.3 bridging OH per nm²", "note": "Its own record lists a doubt.", "r²SCAN+rVV10": 0.07, "HSE06-D3(BJ)": 0.22, "rev-vdW-DF2": 0.02, "RPBE": -0.85, "ωB97M-V": 0.17}, {"member": "α-cristobalite SiO₂(101) with 4.9 single silanols per nm²", "r²SCAN+rVV10": 0.48, "CCSD(T) on a cluster": 0.55, "HSE06-D3(BJ)": 0.62, "rev-vdW-DF2": 0.46, "RPBE": 0.04, "ωB97M-V": 0.53}], "agreement": {"margin": 0.03, "all methods but RPBE and CCSD(T) on a cluster": {"on_each_member's_sign": {"agree": 1, "disagree": 0, "too_close_to_tell": 1}, "on_each_pair's_order": {"agree": 1, "disagree": 0}}, "all methods": {"on_each_member's_sign": {"agree": 1, "disagree": 1}, "on_each_pair's_order": {"agree": 1, "disagree": 0}}, "HSE06-D3(BJ) against r²SCAN+rVV10": {"on_each_member's_sign": {"agree": 2, "disagree": 0}, "on_each_pair's_order": {"agree": 1, "disagree": 0}, "mean_difference": 0.145, "mean_absolute_difference_as_percent_of_the_mean_size": 52.7, "mean_absolute_difference_in_changes_between_members_as_percent_of_their_mean_size": 2.4}, "rev-vdW-DF2 against r²SCAN+rVV10": {"on_each_member's_sign": {"agree": 1, "disagree": 0, "too_close_to_tell": 1}, "on_each_pair's_order": {"agree": 1, "disagree": 0}, "mean_difference": -0.035, "mean_absolute_difference_as_percent_of_the_mean_size": 12.7, "mean_absolute_difference_in_changes_between_members_as_percent_of_their_mean_size": 7.3}, "ωB97M-V against r²SCAN+rVV10": {"on_each_member's_sign": {"agree": 2, "disagree": 0}, "on_each_pair's_order": {"agree": 1, "disagree": 0}, "mean_difference": 0.075, "mean_absolute_difference_as_percent_of_the_mean_size": 27.3, "mean_absolute_difference_in_changes_between_members_as_percent_of_their_mean_size": 12.2}, "RPBE against r²SCAN+rVV10": {"on_each_member's_sign": {"agree": 1, "disagree": 1}, "on_each_pair's_order": {"agree": 1, "disagree": 0}, "mean_difference": -0.68, "mean_absolute_difference_as_percent_of_the_mean_size": 247.3, "mean_absolute_difference_in_changes_between_members_as_percent_of_their_mean_size": 117.1}}}]}